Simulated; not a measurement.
{"formula": "CuBeF5", "space_group": "C2/c", "property": "relaxed structure and formation energy", "method": {"name": "r²SCAN", "program": "dft", "known_error": "On oxides and halides in our tests, it missed measured formation enthalpies by 0.07 eV per atom and volumes by 1% on average. Its competing phases and elements may have used any of our builds. Put on one zero, their energies agreed within 0.13 meV per atom in nine of ten, but about one magnetic run in fifty ended in another state."}, "notes": ["The hull is built from a list of measured and predicted phases of these elements, in the same method. Most of those were relaxed by a learned potential and then loosely by DFT, which in a few left the potential's cell as it was.", "In our tests the cohesive energies of 22 transition metals missed by 0.4 eV per atom on average, and a compound carries its elements' errors in proportion.", "A label such as F1 counts that element's sites, in the structure's order.", "The formation energy is relative to fcc Cu, hcp Be and F₂ molecules.", "Our list of phases has no other structure of this formula, so none was compared.", "r²SCAN can choose the wrong magnetic order, or give one to a crystal that really has none."], "caution": "Some of these results are doubtful; see the notes after them.", "values": {"formation_energy_eV_per_atom": -2.421, "energy_above_hull_meV_per_atom": 30, "cohesive_energy_eV_per_atom": 4.15, "band_gap_eV": 2.02, "gap_is_direct": true, "least_direct_gap_eV": 2.02, "density_g_per_cm3": 3.58, "volume_Å3_per_atom": 11.1, "magnetic_order": "antiferromagnetic", "kind_of_order_is_decided_in_this_method": true, "net_moment_μB_per_formula_unit": 0.0, "dimensions_of_bonding": 3, "is_polar": false, "nearest_neighbours_Å": {"Be–F": 1.55, "Cu–F": 1.88}, "neighbours": {"Cu": "6 F at 1.88 Å [CuF₆ octahedron]", "Be": "4 F at 1.55 Å [BeF₄ tetrahedron, angles 105 to 112°]", "F1": "2 Cu at 1.88 Å (145° apart)", "F2": "1 Be at 1.55 Å and 1 Cu at 1.88 Å", "F3": "1 Be at 1.55 Å and 1 Cu at 1.88 Å"}, "shortest_distances_of_other_pairs_Å": {"Cu–Be": 3.2, "Cu–Cu": 3.59, "Be–Be": 3.95}, "lowest_mixture_of_other_formulas": [{"formula": "CuF3", "space_group": "R-3c", "share_of_atoms": 0.571, "formation_energy_eV_per_atom": -1.662, "structure_is_from": "our own calculations"}, {"formula": "BeF2", "space_group": "P3_121", "share_of_atoms": 0.429, "formation_energy_eV_per_atom": -3.503, "structure_is_from": "the Materials Project"}], "energy_above_that_mixture_meV_per_atom": 30}, "structure": {"cell": {"a": 7.199, "b": 6.992, "c": 7.115, "beta": 119.79}, "sites": [["Cu", "4c", 0.25, 0.25, 0], ["Be", "4e", 0, 0.1327, 0.25], ["F", "4e", 0, 0.6701, 0.25], ["F", "8f", 0.1088, 0.2685, 0.1611], ["F", "8f", 0.1686, 0.0083, 0.4383]], "relaxed_in": "r²SCAN", "before_relaxation": {"source": "a calculated one from the Alexandria database", "space_group": "C2/c", "cell": {"a": 7.301, "b": 7.19, "c": 7.235, "beta": 119.78}, "sites": [["Cu", "4c", 0.25, 0.25, 0], ["Be", "4e", 0, 0.1287, 0.25], ["F", "4e", 0, 0.6586, 0.25], ["F", "8f", 0.1071, 0.264, 0.1617], ["F", "8f", 0.1682, 0.0064, 0.435]]}}, "notes_on_the_results": {"notes": ["DFT reaches this structure both by itself and after a learned potential has taken the relaxation's first steps. No distortion of lower symmetry was looked for, except any that an order of spins or orbitals brings, so the crystal may be unstable against one.", "Through its 6 F, Cu shares corners with 2 Cu (Cu–F–Cu 145°) and 4 Be. Through its 4 F, Be shares corners with 4 Cu.", "The relaxed crystal is itself among the listed phases, one built by analogy with a form of CuMgF₅.", "The band gap is direct, at the zone-boundary point k = (0, 0, 0.5). Here k is in the reciprocal axes of the conventional cell.", "Without a U, the gap in r²SCAN of a compound with moments on an open d shell can be several times too narrow."]}, "run_times": {"relaxation_and_ground_state": ["The learned potential PET-MAD, first guess at the structure, which DFT may not use (14 atoms): 11 s on 4 vCPUs (AMD EPYC).", "r²SCAN single point, 8 runs (14 atoms): from 11 s (64 k-points, spin-polarised) to 23 s (128 k-points, spin-polarised, light settings) on 4 vCPUs (Intel Xeon), summing to 2.1 min.", "r²SCAN single point, 14 runs (spin-polarised): from 9 s (14 atoms, 243 k-points) to 44 s (28 atoms, 64 k-points, light settings) on 16 vCPUs (Intel Xeon), summing to 4.6 min.", "r²SCAN relaxation, 3 runs (14 atoms, spin-polarised): from 12 s (64 k-points, 6 steps) to 48 s (128 k-points, 7 steps) on 16 vCPUs (Intel Xeon), summing to 73 s.", "r²SCAN single point with band energies, 2 runs (14 atoms, 243 k-points, spin-polarised): 22 s (bands at 8 k-points) and 25 s (bands at 186 k-points) on 16 vCPUs (Intel Xeon).", "Together these used 1.9 vCPU-hours."]}}